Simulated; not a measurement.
{"formula": "Cu2CdGeTe2S2", "space_group": "Fmm2", "property": "Seebeck coefficient against doping and temperature", "of": {"carriers": "holes"}, "method": {"name": "Boltzmann equation at a constant relaxation time, on HSE06's bands with spin–orbit coupling, as our own script fitted them to its levels and r²SCAN's", "program": "The DFT code and BoltzTraP2 26.3.1", "known_error": "In our tests on 16 doped crystals with gaps under 1 eV in r²SCAN, it missed 66 measured coefficients by 20 μV/K in the median, and nine in ten by under 70."}, "notes": ["BoltzTraP2 interpolated the bands from 290 k-points that symmetry leaves distinct, and misses further points near the edges by about 1 meV.", "Each mass is that of one parabolic band with as many holes and the same conductivity or Seebeck coefficient. Those are of the holes alone, and count the undoped crystal's own among them.", "The values without an axis are for grains of all orientations side by side.", "While one sign of carrier conducts, the coefficient depends on how the relaxation time changes with energy, and not on its length. The second set of values has scattering in proportion to the density of states, which in doped crystals missed measurements by more, nearly always falling short, and sometimes had the wrong sign.", "Doping only moves the Fermi level in the static crystal's bands, which is crude at 10²¹ per cm³. Phonon drag and polarons are left out, and whether the crystal can be so doped or so heated isn't calculated.", "The remaining notes are on the crystal's structure and ground state.", "r²SCAN puts Cu's and Ag's filled d levels too high, so such a compound's gap is typically 0.6 to 1.1 eV too narrow, and can close."], "caution": "Some of these results are doubtful; see the notes after them.", "structure": {"cell": {"a": 8.24, "b": 8.286, "c": 11.227}, "sites": [["Cu", "8b", 0.25, 0.25, 0], ["Cd", "4a", 0, 0, 0.2054], ["Ge", "4a", 0, 0, 0.716], ["Te", "8c", 0, 0.2394, 0.8628], ["S", "8d", 0.2224, 0, 0.5915]], "relaxed_in": "r²SCAN", "starting_structure": "a calculated one from the Open Quantum Materials Database"}, "values": {"net_doping_per_cm3": [1e+18, 1e+19, 1e+20, 1e+21], "seebeck_coefficient_microvolt_per_K": {"300 K": [430, 247, 126, 66], "600 K": [597, 404, 234, 107], "900 K": [244, 479, 300, 136]}, "seebeck_coefficient_with_scattering_by_density_of_states_microvolt_per_K": {"300 K": [330, 148, 33, 39], "600 K": [454, 266, 104, 59], "900 K": [-240, 312, 174, 79]}, "seebeck_coefficient_by_axis_microvolt_per_K": {"a": {"300 K": [436, 252, 130, 70], "600 K": [606, 412, 242, 109], "900 K": [426, 490, 305, 135]}, "b": {"300 K": [398, 217, 119, 52], "600 K": [566, 382, 221, 115], "900 K": [-258, 443, 308, 173]}, "c": {"300 K": [424, 242, 114, 40], "600 K": [566, 375, 202, 83], "900 K": [-3, 435, 267, 118]}}, "conductivity_over_relaxation_time_1e18_per_ohm_m_s": {"300 K": [0.063, 0.61, 5.1, 37], "600 K": [0.049, 0.48, 4.5, 36], "900 K": [0.076, 0.41, 3.9, 34]}, "conductivity_over_relaxation_time_by_axis_1e18_per_ohm_m_s": {"a": {"300 K": [0.14, 1.3, 12, 93], "600 K": [0.11, 1.1, 10, 90], "900 K": [0.15, 0.98, 9.5, 84]}, "b": {"300 K": [0.015, 0.13, 0.89, 5.4], "600 K": [0.0091, 0.089, 0.77, 5.5], "900 K": [0.032, 0.075, 0.68, 5.9]}, "c": {"300 K": [0.036, 0.35, 2.8, 13], "600 K": [0.025, 0.24, 2.1, 12], "900 K": [0.045, 0.18, 1.7, 11]}}, "undoped_seebeck_coefficient_microvolt_per_K": {"600 K": -267, "900 K": -183}, "undoped_seebeck_coefficient_with_scattering_by_density_of_states_microvolt_per_K": {"600 K": -544, "900 K": -395}, "undoped_seebeck_coefficient_by_axis_microvolt_per_K": {"a": {"600 K": 24, "900 K": 33}, "b": {"600 K": -639, "900 K": -460}, "c": {"600 K": -460, "900 K": -348}}, "undoped_conductivity_over_relaxation_time_1e18_per_ohm_m_s": {"600 K": 0.0036, "900 K": 0.078}, "undoped_conductivity_over_relaxation_time_by_axis_1e18_per_ohm_m_s": {"a": {"600 K": 0.0052, "900 K": 0.12}, "b": {"600 K": 0.0025, "900 K": 0.055}, "c": {"600 K": 0.003, "900 K": 0.062}}, "undoped_carriers_of_each_sign_per_cm3": {"600 K": 2.2e+16, "900 K": 5.5e+17}, "fermi_level_below_the_valence_band_top_eV": {"300 K": [-0.06, 0.01, 0.1, 0.26], "600 K": [-0.2, -0.08, 0.06, 0.25], "900 K": [-0.36, -0.2, -0.01, 0.23]}, "conductivity_mass_in_electron_masses": {"300 K": [0.45, 0.47, 0.55, 0.76], "600 K": [0.58, 0.59, 0.63, 0.79], "900 K": [0.69, 0.69, 0.71, 0.83]}, "seebeck_mass_in_electron_masses": {"300 K": [0.61, 0.66, 1.0, 2.2], "600 K": [1.1, 1.2, 1.4, 1.9], "900 K": [1.5, 1.5, 1.6, 1.8]}, "highest_power_factor_over_relaxation_time_1e10_W_per_m_K2_s": {"300 K": 16, "600 K": 42, "900 K": 63}, "doping_at_that_power_factor_per_cm3": {"300 K": 8e+20, "600 K": 7e+20, "900 K": 8e+20}, "seebeck_coefficient_at_that_power_factor_microvolt_per_K": {"300 K": 72, "600 K": 124, "900 K": 152}, "with_a_coefficient_of_at_least_100_microvolt_per_K": {"highest_power_factor_over_relaxation_time_1e10_W_per_m_K2_s": {"300 K": 11}, "doping_at_that_power_factor_per_cm3": {"300 K": 3e+20}, "seebeck_coefficient_at_that_power_factor_microvolt_per_K": {"300 K": 100}}, "gap_of_these_bands_eV": 0.72}, "ground_state": {"method": "r²SCAN", "program": "dft", "energy_above_hull_meV_per_atom": 64, "magnetic_order": "none"}, "notes_on_the_results": {"notes": ["The bands are r²SCAN's, corrected by a fit to HSE06's own levels at 59 k-points. Near the edges the fit misses a point that is left out of it by about 5 meV, on average.", "The bands have a gap of 0.72 eV, against a gap of 0.21 eV in r²SCAN with spin–orbit coupling. HSE06 was made self-consistent on a thin k-mesh, which can widen a narrow gap by about 0.05 eV.", "Within 0.3 eV of their top, the valence bands have maxima at Γ (one valley) and at the zone-boundary point k = (1, 0, 0) (one valley, 0.13 eV lower). Here k is in the reciprocal axes of the conventional cell. Valleys with a barrier of under 15 meV between them count as one.", "The undoped crystal's own electrons and holes change the coefficient by 10 μV/K or more up to 10¹⁸ per cm³ at 900 K, and the second set's often at heavier doping and lower temperature too. Those values hang on the gap, and on giving electrons and holes the same relaxation time.", "The undoped values hang on the gap, and the coefficient above all on the assumption that electrons and holes have the same relaxation time. At 600 K they hold only for a perfect crystal, since a real one's defects can outnumber so few carriers. At 300 K the gap is too wide for the sums to give them.", "The highest power factor is sought among the dopings of 10¹⁷ to 10²¹ per cm³ that give the coefficient the carriers' own sign, and leave the Fermi level within 0.5 eV of the gap. At 300 K its coefficient is under 100 μV/K in size, so the carriers' own conduction of heat would leave a poor thermoelectric."]}, "run_times": {"this_property": ["r²SCAN+SOC single point with band energies, 6 runs (8 atoms, 5×5×5 k-mesh): from 12 s (bands at 5 k-points) to 43 s (bands at 119 k-points) on 16 vCPUs (AMD EPYC), summing to 2.4 min.", "Gaussian-process model of a hybrid's correction to the bands, 4 runs: 2 to 3 s each on 4 vCPUs (Intel Xeon), summing to 9 s.", "HSE06+SOC single point with band energies, 3 runs (8 atoms, 16 k-points, light settings): from 73 s to 2.0 min (both of those: bands at 16 k-points) on 16 vCPUs (AMD EPYC), summing to 5.2 min.", "BoltzTraP2, band interpolation and Boltzmann transport (8 atoms, 8 bands, 290 irreducible k-points): 15 s on 4 vCPUs (Intel Xeon).", "BoltzTraP2, band interpolation and search for valleys (8 atoms, 8 bands, 290 irreducible k-points): 14 s on 4 vCPUs (Intel Xeon).", "Together these used 2.1 vCPU-hours."]}}